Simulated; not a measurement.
{"formula": "PtBi2Te", "space_group": "R-3m", "property": "relaxed structure and formation energy", "method": {"name": "r²SCAN+rVV10", "program": "dft"}, "notes": ["A learned potential took the relaxation's first steps, and DFT finished it. No distortion of lower symmetry was looked for, except any that an order of spins or orbitals brings, so the crystal may be unstable against one.", "The values with spin–orbit coupling rest on a further run, with no atom moved. All the others leave it out. In our tests on four compounds of Pb, formation energies lay 0.12 eV per atom below measured enthalpies on average without the coupling, and 0.03 below with it.", "The hull is built from a list of measured and predicted phases of these elements, in the same method. Most of those were relaxed by a learned potential and then loosely by DFT, which in a few left the potential's cell as it was.", "In our tests the cohesive energies of 22 transition metals missed by 0.4 eV per atom on average, and a compound carries its elements' errors in proportion.", "Without spin–orbit coupling, which lowers free atoms of Tl, Pb, Bi and Po, the cohesive energy is too high.", "The states at the Fermi level are averaged over about 0.1 eV.", "The formation energy is relative to fcc Pt, rhombohedral Bi and trigonal Te.", "Our list of phases has no other structure of this formula, so none was compared."], "structure": {"cell": {"a": 4.159, "c": 21.832}, "sites": [["Pt", "3a", 0, 0, 0], ["Bi", "6c", 0, 0, 0.266], ["Te", "3b", 0, 0, 0.5]], "relaxed_in": "r²SCAN+rVV10", "before_relaxation": {"source": "a calculated one from the Alexandria database", "space_group": "R-3m", "cell": {"a": 4.246, "c": 21.748}, "sites": [["Pt", "3a", 0, 0, 0], ["Bi", "6c", 0, 0, 0.2663], ["Te", "3b", 0, 0, 0.5]]}}, "values": {"formation_energy_eV_per_atom": -0.185, "energy_above_hull_meV_per_atom": 116, "cohesive_energy_eV_per_atom": 3.62, "band_gap_eV": 0.0, "states_at_fermi_level_per_eV_per_atom": 0.48, "unenhanced_sommerfeld_coefficient_mJ_per_K2_per_mol_of_atoms": 1.13, "density_g_per_cm3": 11.28, "volume_Å3_per_atom": 27.26, "magnetic_order": "none", "formation_energy_with_spin_orbit_eV_per_atom": -0.099, "band_gap_with_spin_orbit_eV": 0.0, "states_at_fermi_level_with_spin_orbit_per_eV_per_atom": 0.47, "dimensions_of_bonding": 3, "is_polar": false, "nearest_neighbours_Å": {"Pt–Bi": 2.82, "Bi–Te": 3.24}, "neighbours": {"Pt": "6 Bi at 2.82 Å [octahedron, angles 85 to 95°]", "Bi": "3 Pt at 2.82 Å and 3 Te at 3.24 Å", "Te": "6 Bi at 3.24 Å [TeBi₆ octahedron, angles 80 to 100°]"}, "shortest_distances_of_other_pairs_Å": {"Bi–Bi": 3.8}, "lowest_mixture_of_other_formulas": [{"formula": "PtBi2", "space_group": "Pbca", "share_of_atoms": 0.45, "formation_energy_eV_per_atom": -0.274, "structure_is_from": "the Materials Project"}, {"formula": "BiPtTe", "space_group": "P2_13", "share_of_atoms": 0.3, "formation_energy_eV_per_atom": -0.368, "structure_is_from": "the Materials Project"}, {"formula": "Bi2Te3", "space_group": "R-3m", "share_of_atoms": 0.25, "formation_energy_eV_per_atom": -0.268, "structure_is_from": "the Materials Project"}], "energy_above_that_mixture_meV_per_atom": 116}, "notes_on_the_results": {"notes": ["Through its 3 Te, Bi shares edges with 3 Bi, and corners with 9 Bi (Bi–Te–Bi 80 to 180°). That count leaves out Pt.", "No moments survive from a start with parallel spins."], "on_the_method": {"known_error": "On compounds with a large volume per atom in our tests, it missed measured formation enthalpies by 0.06 eV per atom and volumes by 1.7% on average. Its competing phases and elements may have used any of our builds. Put on one zero, their energies agreed within 0.13 meV per atom in nine of ten, but about one magnetic run in fifty ended in another state."}}, "run_times": {"relaxation_and_ground_state": ["The learned potential PET-MAD, first guess at the structure, which DFT may not use (4 atoms): 11 s on 4 vCPUs (AMD EPYC).", "r²SCAN+rVV10 single point, 3 runs (4 atoms): from 9 s (338 k-points, light settings) to 13 s (338 k-points, spin-polarised, light settings) on 4 vCPUs (Intel Xeon), summing to 35 s.", "r²SCAN+rVV10 relaxation (4 atoms, 392 k-points, 5 steps): 20 s on 4 vCPUs (Intel Xeon).", "r²SCAN+rVV10 relaxation (4 atoms, 2,048 k-points, 7 steps): 16 s on 16 vCPUs (Intel Xeon).", "r²SCAN+rVV10 single point with band energies (4 atoms, 500 k-points, bands at 213 k-points): 22 s on 4 vCPUs (Intel Xeon).", "r²SCAN+rVV10 single point with density of states (4 atoms, 1,372 k-points): 28 s on 4 vCPUs (Intel Xeon).", "r²SCAN+rVV10+SOC single point with density of states (4 atoms, 1,372 k-points): 29 s on 16 vCPUs (Intel Xeon).", "Together these used 20 vCPU-minutes."]}}